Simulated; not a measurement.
{"formula": "Ba3RuO6", "space_group": "P2_1/c", "property": "Mössbauer parameters", "of": {"nucleus": "99Ru"}, "method": {"name": "r²SCAN", "program": "dft", "known_error": "In our tests its isomer shifts missed 11 measured ones by 0.06 mm/s on average, of a range of 1.9."}, "notes": ["The parameters are for atoms at rest. Velocities are for the γ ray of 89.4 keV. The coupling is eQVzz, for the excited level's tabulated quadrupole moment Q of +231 mb (Stone, IAEA, INDC(NDS)-0833, 2021).", "The hyperfine field rests on the calculated magnetic order, leaves out its orbital and dipolar parts, which can be as large, and isn't given as a value. In our tests on two oxides, with parallel spins, it was 0.9 and 2.9 times the measured one.", "The isomer shift is against Ru metal, from the density at the nucleus by a straight line that is fitted to the measured shifts of 11 sites. Four of those are complex ions, which we calculated in salts of our own choice. We haven't compared this nucleus's calculated couplings with measured ones.", "The gradients are those of the magnetic state, whose order, uneven filling of the orbitals or slight distortion can give a site a gradient or an asymmetry that the structure's symmetry forbids.", "The gradient at Ru depends on how its open d shell is filled, which spin–orbit coupling, left out here, can change. In our tests on four salts of Fe with nearly degenerate d orbitals, the splittings were mostly 1.6 to 3 times too large.", "The remaining notes are on the crystal's structure and ground state.", "r²SCAN can choose the wrong magnetic order, or give one to a crystal that really has none."], "caution": "The crystal's structure or ground state is in some doubt; see the notes after the results.", "values": {"sites": {"Ru": {"isomer_shift_mm_per_s": 0.32, "quadrupole_coupling_mm_per_s": -0.86, "Vzz_1e21_V_per_m2": -11.1, "asymmetry": 0.05, "Vzz_axis": "at 73° to its shortest bond (to O)", "contact_hyperfine_field_T": null}}}, "structure": {"cell": {"a": 6.272, "b": 6.115, "c": 10.46, "beta": 123.67}, "sites": [["Ba", "2a", 0, 0, 0], ["Ba", "4e", 0.2732, 0.0251, 0.7568], ["Ru", "2d", 0.5, 0, 0.5], ["O", "4e", 0.2069, 0.0136, 0.294], ["O", "4e", 0.324, 0.7034, 0.0553], ["O", "4e", 0.3666, 0.2403, 0.553]], "relaxed_in": "r²SCAN", "starting_structure": "a calculated one from the Alexandria database"}, "ground_state": {"method": "r²SCAN", "program": "dft", "energy_above_hull_meV_per_atom": 57, "magnetic_order": "antiferromagnetic"}, "notes_on_the_results": {"notes": ["At Ru the calculation gives a contact hyperfine field of size 34.0 T.", "By Löwdin's projections, Ru's d orbitals hold 5.88 electrons, and dxy + dx²−y² − (dxz + dyz)/2 − dz² is −0.27, with z along the axis of Vzz. These counts move charge from anions to cations, so they compare only between sites with like neighbours, and to about 0.03 electron. A positive imbalance makes Vzz more positive, but uneven p orbitals, which aren't counted, often outweigh it.", "The remaining notes are on the crystal's structure and ground state.", "Without a U, the gap in r²SCAN of a compound with moments on an open d shell can be several times too narrow.", "The ground state leaves out spin–orbit coupling, which is strong on Ru, and can change or remove the moments, and with them the order and any gap."]}, "run_times": {"this_property": ["r²SCAN single point with electric field gradients (40 atoms, 140 k-points, spin-polarised): 2.4 min on 16 vCPUs (AMD EPYC).", "r²SCAN single point (40 atoms, 140 k-points, spin-polarised): 2.7 min on 16 vCPUs (AMD EPYC).", "Together these used 82 vCPU-minutes."]}}